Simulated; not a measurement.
{"formula": "GdNi3", "space_group": "R-3m", "property": "magnetic moments under pressure", "method": {"name": "r²SCAN, from cells of slightly less and more volume with the shape and atoms relaxed, at 0 K", "program": "dft", "known_error": "In our tests of r²SCAN on three strongly magnetic metals, the net moment's fall with pressure was within 12% of the measured one in two of them, but three times too small in YFe₂, and in 29 crystals whose d ln m/d ln V was 1 or more, another meta-GGA found no magnetic order in half, and typically differed by a factor of two in the rest."}, "notes": ["The remaining notes are on the crystal's structure and ground state.", "r²SCAN can give a metal moments that are too large, or that the real one lacks, and can choose the wrong order."], "values": {"log_moment_slope_with_log_volume": 0.43, "hydrostatic_bulk_modulus_GPa": 139}, "structure": {"cell": {"a": 4.949, "c": 24.212}, "sites": [["Gd", "3a", 0, 0, 0], ["Gd", "6c", 0, 0, 0.1384], ["Ni", "3b", 0, 0, 0.5], ["Ni", "6c", 0, 0, 0.3331], ["Ni", "18h", 0.1663, 0.8337, 0.2524]], "relaxed_in": "r²SCAN", "starting_structure": "a measured one from the Crystallography Open Database"}, "ground_state": {"method": "r²SCAN", "program": "dft", "energy_above_hull_meV_per_atom": 0, "magnetic_order": "ferrimagnetic"}, "notes_on_the_results": {"notes": ["With 2% less and more volume (steps of 0.02 in ln V), and the shape and atoms relaxed, in the same magnetic order, the pressure changes by +2.90 and −2.65 GPa, which is a bulk modulus of 139 GPa. Each 1% of volume changes a by 0.33% and c by 0.34%.", "The integral of the spin density's size, which is 2.18 μB per atom, changes by −0.86% when squeezed and by +0.85% when stretched, so d ln m/d ln V is 0.43. The net moment changes by +0.023 and −0.022 μB per formula unit."]}, "run_times": {"this_property": ["r²SCAN relaxation in a fixed cell, 5 runs (12 atoms, 500 k-points, spin-polarised): from 19 s (1 step) to 41 s (4 steps) on 16 vCPUs (AMD EPYC), summing to 2.5 min."]}}